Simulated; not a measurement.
{"formula": "Y3AsO6", "space_group": "Cmc2_1", "property": "effective masses", "method": {"name": "r²SCAN without spin–orbit coupling or phonons, as the bare bands' conductivity masses, averaged over each edge's carriers at 300 K", "program": "The DFT code and BoltzTraP2 26.3.1", "known_error": "We have no test on bands as narrow as its holes', whose masses depend strongly on the functional, and whose real carriers often hop as small polarons, while in our tests the electrons' masses of 12 semiconductors were 8% off HSE06's."}, "notes": ["A carrier's mass is the harmonic mean over directions.", "The distance to the next band is the least at one k-point, among the states within 0.1 eV of the edge.", "Coordinates of k are in the reciprocal axes of the conventional cell.", "The remaining notes are on the crystal's structure and ground state.", "The gap in r²SCAN is typically 20 to 30% too narrow, by our tests."], "structure": {"cell": {"a": 8.775, "b": 11.015, "c": 5.864}, "sites": [["Y", "4a", 0, 0.0973, 0], ["Y", "8b", 0.1952, 0.3924, 0.0406], ["As", "4a", 0, 0.3243, 0.5922], ["O", "4a", 0, 0.279, 0.1281], ["O", "4a", 0, 0.4611, 0.7704], ["O", "8b", 0.1536, 0.2447, 0.7266], ["O", "8b", 0.1637, 0.0133, 0.2692]], "relaxed_in": "r²SCAN", "starting_structure": "a calculated one from the Alexandria database"}, "values": {"electron_mass_mₑ": 2.5, "electron_masses_by_direction_mₑ": {"along a": 1.8, "along b": 2.4, "along c": 4.7}, "electron_density_of_states_mass_mₑ": 2.7, "effective_density_of_conduction_states_at_300_K_per_cm3": 1.1e+20, "conduction_bottom_at": "Γ", "distance_to_the_next_conduction_band_eV": 0.59, "hole_mass_mₑ": 3.0, "hole_masses_by_direction_mₑ": {"along c": 1.2, "along b": 14, "along a": 16}, "hole_density_of_states_mass_mₑ": 7.2, "effective_density_of_valence_states_at_300_K_per_cm3": 4.9e+20, "valence_top_at": "near k = (0.01, 1, 0.37)", "distance_to_the_next_valence_band_eV": 0.0}, "ground_state": {"method": "r²SCAN", "program": "dft", "energy_above_hull_meV_per_atom": 72, "magnetic_order": "none"}, "run_times": {"this_property": ["r²SCAN single point with band energies, 6 runs (20 atoms, 36 k-points): from 12 s (bands at 42 k-points) to 47 s (bands at 320 k-points) on 16 vCPUs (AMD EPYC), summing to 3.4 min.", "r²SCAN single point with band energies (20 atoms, 36 k-points, bands at 1 k-point): 18 s on 4 vCPUs (AMD EPYC).", "BoltzTraP2, band interpolation and Boltzmann transport (20 atoms, 4 bands, 687 irreducible k-points): 24 s on 4 vCPUs (AMD EPYC).", "Together these used 57 vCPU-minutes."]}}